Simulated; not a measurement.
{"formula": "GaN", "space_group": "P6_3mc", "property": "point defect", "of": {"defect": "interstitial Au"}, "method": {"name": "r²SCAN supercell at one k-point, searched from several starting structures in PBEsol, corrected for its size, and set against HSE06's band edges, with the energies of the states that are stable or nearly so from a larger supercell of 140 atoms", "program": "VASP 6.6.1, with our DFT code for the band edges and the permittivity, and pydefect 0.10.1 for the correction", "known_error": "Twenty-nine levels of Ti to Cu, nearly all in tetrahedral semiconductors, were 0.2 eV from measured ones on average, but both in gaps of over 3.5 eV were 0.8 too high; formation energies were 0.5 eV off for Schottky and Frenkel pairs, nearly all in halides, and a like calculation of neutral oxygen vacancies was 0.8 eV off; those tests had no larger supercell and no 4d or 5d guest."}, "notes": ["Charges from +3 to −1 were calculated, in a supercell of 72 atoms whose images lie 9.5 Å apart. There, at one mean-value k-point, away from Γ, VASP relaxed 17 defect structures with PBEsol, and then, with r²SCAN, the best at each charge that the defect held. A relaxation stops, often at its first step in the second functional, once it is predicted to gain under 4 meV more in the first or 8 meV in the second, and that gain is counted. One that runs out of steps may have up to 50 meV left. The size correction (after Kumagai and Oba) uses a static permittivity of 9.6 to 10.6 by axis.", "Where Au has a partly filled d or f shell, its levels are less sure, since r²SCAN misplaces such a shell.", "N₂ is taken as no richer than at 1000 K and 1 bar, and all else is at 0 K.", "Spin–orbit coupling is left out, though it is strong in the 5d shell of Au, so any level or spin that involves that shell is less sure.", "The remaining notes are on the crystal's structure and ground state.", "The gap in r²SCAN is typically 20 to 30% too narrow, by our tests."], "caution": "Some of these results are doubtful; see the notes after them.", "structure": {"cell": {"a": 3.183, "c": 5.183}, "sites": [["Ga", "2b", "1/3", "2/3", 0], ["N", "2b", "1/3", "2/3", 0.3768]], "relaxed_in": "r²SCAN", "starting_structure": "a calculated one from the Materials Project"}, "values": {"host_band_gap_eV": 3.2, "stable_charges": [1, 0], "further_charges_may_be_stable": true, "transition_levels": [{"charges": "+1/0", "above_valence_band_eV": null, "below_conduction_band_eV": null}], "formation_energy_with_fermi_level_at_valence_band_top_eV": {"+1": 5.93, "0": null, "-1": 12.65}, "formation_energy_with_fermi_level_in_mid_gap_eV": 7.53, "growth_for_these_energies": {"favours_the_defect": "most", "chemical_potentials_from_elements_at_0_K_eV": {"Au": -0.16}, "in_equilibrium_with": ["N₂ gas at 1000 K and 1 bar", "solid AuGa from the Materials Project"]}, "unpaired_electrons": {"+1": 0, "0": 1}}, "ground_state": {"method": "r²SCAN", "program": "our DFT code", "energy_above_hull_meV_per_atom": 0, "magnetic_order": "none"}, "notes_on_the_results": {"notes": ["Aligned by the mean electrostatic potential, HSE06's valence-band top lies 0.56 eV below r²SCAN's, and its conduction-band bottom 0.30 eV above r²SCAN's, whose gap is 2.34 eV with the supercell's settings. Unless it is said below, a deep level stays put while those edges move, so its depth changes by that edge's shift.", "With r²SCAN, VASP also relaxed the states that are stable or nearly so in a larger supercell, of 140 atoms whose images lie 12.2 Å apart, and corrected them likewise. That changed their energies by −0.27 eV at +2, −0.36 eV at +1, −0.32 eV at 0 and −0.31 eV at 0 with the electron trapped. The results include those changes, while the structures, the relaxation that follows a capture and any other state's energy are the first cell's. Counting from the valence-band top, the first cell alone gave (+2/+1) at 0.22 eV; (+1/0) at 2.63 eV. Not all of that is settled. A still larger cell might move the formation energy by up to as much again, either way.", "It isn't known whether the defect can turn negative.", "At a charge of +2, with one unpaired electron and 57% of the atoms' spin on one N, it has 2 N at 1.94 to 2.07 Å and 1 Ga at 2.28 Å, and one N atom has moved 0.8 Å away from it. At a charge of +1, it has 2 N at 1.98 to 2.07 Å and 1 Ga at 2.24 Å, and one Ga atom has moved 0.8 Å away from it. At a charge of 0 the defect has the localised electron. 35% of its orbital is on one Ga, with 24% in all on three N nearby. The Ga's 3 bonds to N, of 1.84 to 2.19 Å, lengthen by between 0.05 and 0.36 Å. The Ga moves 0.30 Å out of the plane of those three.", "From its element at 0 K, whatever else that would form, it costs 0.16 eV less.", "The following capture's numbers are only for information, and aren't settled, since the energy of one of its two charges isn't. At a charge of 0 the defect can capture a hole from the valence-band top, which frees 2.68 eV. The atoms then move, by 4.4 amu^½ Å in mass-weighted distance, and give 0.76 eV to phonons, so the emission peaks at 1.92 eV. Of that relaxation, 0.15 eV is the correction for the cell's size, mostly for the ions' polarisation beyond it. The motion and its forces are only those within the cell. By the forces that set off that motion, the phonons' mean energy is 58 meV, and so the Huang–Rhys factor is 13. That makes the band 0.49 eV wide at half its height in the cold, and 0.55 eV at 300 K. The two states' parabolas cross 1.2 eV up, which is the classical barrier to capture without light. Any error in HSE06's gap passes into these energies.", "At a charge of +2 the last hole lies on the host, is repelled by the defect, and is bound by less than the valence-band top moves from r²SCAN to HSE06, so that charge isn't counted. At a charge of 0 the electron is loosely trapped. In our tests such ones came out up to 1.1 eV deeper than in HSE06, so that charge's energy and levels aren't settled. Whether a charge more positive than +1 is stable isn't known, since that turns on an energy that this method can't give.", "These numbers aren't settled, and are only for information. With the Fermi level at the valence-band top, the formation energy came out at 6.78 eV at a charge of +3, 5.80 eV at +2 and 8.61 eV at 0. A localised carrier's energy is from an orbital of the distorted cell without it, and moves with its band edge from r²SCAN to HSE06. Counted from the valence-band top, the runs put the level (+2/+1) at 0.13 eV and the level (+1/0) at 2.68 eV.", "Each charge's spin was chosen at a k-point that splits degenerate levels, and in PBEsol unless another came close there, so a higher one may be the true one. Only its likeliest places were calculated, so a lower one may have been missed. Only the nearest neighbours are listed, so longer bonds may be left out. HSE06 often makes so wide a gap too narrow, by a few tenths of an eV or, in the widest, by over 2 eV, so levels may lie further from one edge or both than is given, and one just inside the true gap may be missed. The edges' error also passes into the formation energies of charged states, and of those with a shallow or localised carrier.", "The functionals r²SCAN, HSE06 and DD-RSH-CAM agree that this defect can turn positive (a donor level), and that it is stable at a charge of +1 and 0. A level counts here however deep it is, and needn't dope the crystal. Further charges may be stable in each. No level has a value in two of them. These results aren't independent: each hybrid starts from r²SCAN's structures and spins and tries no other charge, and r²SCAN takes HSE06's band edges.", "Across a series of dopants between the atoms in this crystal, r²SCAN, HSE06 and DD-RSH-CAM mostly agree on the trend of the levels that all three give as values. Among 7 dopants, 11 pairs of those levels have the same charges and lie at least 5% of the gap apart in some functional, and all three put 10 of these pairs in the same order. That leaves out any level that one of them doesn't settle, on which they may agree less. On whether a dopant can turn positive, negative, both or neither anywhere in the gap, they agree for 10 of the 10 whose stable charges all three give."]}, "run_times": {"this_property": ["Our DFT code, r²SCAN single point (4 atoms, 245 k-points): 5 s on 4 vCPUs (AMD EPYC).", "Our DFT code, HSE06 single point (4 atoms, 245 k-points): 9 s on 16 vCPUs (AMD EPYC).", "Our DFT code, r²SCAN single point with band energies (4 atoms, 486 k-points, bands at 4 k-points): 3 s on 4 vCPUs (AMD EPYC).", "Our DFT code, r²SCAN DFPT Γ-point phonons, permittivity and Born charges with their ground state (4 atoms, 486 k-points, further k-points of its own for the field's response): 17 s on 4 vCPUs (AMD EPYC).", "pydefect, finite-size charge corrections, 27 runs: 2 to 3 s each on 4 vCPUs (AMD EPYC), summing to 68 s.", "Its runs, timed or not, include those on the perfect crystal, and any on an element, but not those behind its hull of competing phases."]}}